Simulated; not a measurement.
{"series": "Exchange of hydroxide, oxide or water for C₆H₆O₂, to give M(VI) with 1 × catecholate, at a net charge of 0", "what_changes": "the element M", "about": "These values are gathered from the members' own records, and the series may have further members that aren't given here. A pair of members is compared in the methods that have both. The methods disagree on it if two put it in opposite orders, each by more than any stated margin, and it's otherwise too close to tell if one is within that margin. Signs are counted likewise. A percentage is null where the mean size is within the margin. Agreement between methods doesn't show that they're right.", "quantities": [{"quantity": "log₁₀ K of exchange, with 12 outer waters", "methods_and_checks": ["Single points in def2-TZVPD and SMD water, with any CCSD(T) in a local approximation (DLPNO) and near its basis limit, on B3LYP-D4's structures and vibrations of the lowest forms that a learned potential proposed, at 25 °C. Any CCSD(T) has ωB97M-V's outer waters. All methods share their arrangements, which scatter by about 6 kJ/mol a solute, so small differences between members may be chance. We found too few measured constants of this sort to check it. As a rough guide, this is the check of our binding constants. Against 553 binding constants that were measured, or follow from measured constants, ωB97M-V's values with 12 outer waters were 2.5 powers of ten off on average (50% of their mean size), with a mean error of +1.8.", "The local approximation can err more for a metal's oxo ions than for other species. On seven such reactions it was within 0.04 eV of canonical CCSD(T) for four, and off by 1.0, 2.2 and 2.3 powers of ten for the rest, the last being for HMnO₄'s pKa with no outer waters, which it puts at −2.0 against the canonical −4.3 (about 50% off)."], "members": [{"member": "Mo", "note": "[MoO₂(OH)₂(H₂O)] + C₆H₆O₂ ⇌ [MoO₂(C₆H₅O₂)(OH)(H₂O)] + H₂O.", "ωB97M-V": 7.3, "PBE0-D3(BJ)": 7.0, "r²SCAN-D4": 7.4}, {"member": "W", "note": "[WO₂(OH)₂(H₂O)₂] + C₆H₆O₂ ⇌ [WO(C₆H₄O₂)(OH)₂(H₂O)] + 2 H₂O.", "ωB97M-V": 3.6, "PBE0-D3(BJ)": 6.0, "r²SCAN-D4": 4.9}]}, {"quantity": "log₁₀ K of exchange, with no outer waters", "methods_and_checks": ["Single points in def2-TZVPD and SMD water, with any CCSD(T) in a local approximation (DLPNO) and near its basis limit, on B3LYP-D4's structures and vibrations of the lowest forms that a learned potential proposed, at 25 °C. Each species' form was chosen by ωB97M-V, allowing for outer waters, and so needn't be its lowest without them, or in another method. We found too few measured constants of this sort to check it. As a rough guide, this is the check of our binding constants. Against 553 binding constants that were measured, or follow from measured constants, ωB97M-V's values with no outer waters were 9.3 powers of ten off on average (185% of their mean size), with a mean error of +9.3.", "The local approximation can err more for a metal's oxo ions than for other species. On seven such reactions it was within 0.04 eV of canonical CCSD(T) for four, and off by 1.0, 2.2 and 2.3 powers of ten for the rest, the last being for HMnO₄'s pKa with no outer waters, which it puts at −2.0 against the canonical −4.3 (about 50% off)."], "members": [{"member": "Mo", "note": "[MoO₂(OH)₂(H₂O)] + C₆H₆O₂ ⇌ [MoO₂(C₆H₅O₂)(OH)(H₂O)] + H₂O.", "ωB97M-V": 0.3, "PBE0-D3(BJ)": 0.1, "r²SCAN-D4": 0.9, "LC-ωPBE-D3(BJ)": 0.8}, {"member": "W", "note": "[WO₂(OH)₂(H₂O)₂] + C₆H₆O₂ ⇌ [WO(C₆H₄O₂)(OH)₂(H₂O)] + 2 H₂O.", "ωB97M-V": 3.3, "PBE0-D3(BJ)": 4.3, "r²SCAN-D4": 4.6, "LC-ωPBE-D3(BJ)": 4.2}]}, {"quantity": "the product's shortest bond from the centre to that ligand, in Å", "methods_and_checks": ["B3LYP-D4 in C-PCM water, with no outer waters. Each species' form was chosen by ωB97M-V, allowing for outer waters, and so needn't be its lowest without them, or in another method."], "members": [{"member": "Mo", "note": "In [MoO₂(C₆H₅O₂)(OH)(H₂O)].", "B3LYP-D4": 1.963}, {"member": "W", "note": "In [WO(C₆H₄O₂)(OH)₂(H₂O)].", "B3LYP-D4": 1.987}]}]}